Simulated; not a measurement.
{"formula": "SiC", "space_group": "P6_3mc", "property": "point defect", "of": {"defect": "Si on C's site", "site": ["C", "2b", "1/3", "2/3", 0.0418]}, "method": {"name": "r²SCAN supercell at one k-point, searched from several starting structures in PBEsol, corrected for its size, and set against HSE06's band edges", "program": "VASP 6.6.1, with our DFT code for the band edges and the permittivity, and pydefect 0.10.1 for the correction", "known_error": "This sort of defect wasn't checked systematically, but donors' levels deeper than 0.1 eV were 0.4 eV from measured ones on average, and anion vacancies' 0.6 eV; formation energies were 0.5 eV off for Schottky and Frenkel pairs, nearly all in halides, and a like calculation of neutral oxygen vacancies was 0.8 eV off."}, "notes": ["An electron that might trap itself beside it wasn't sought. Only the nearest neighbours are listed, so longer bonds may be left out. An element's sites are numbered in the order in which the structure lists them.", "The remaining notes are on the crystal's structure and ground state.", "The gap in r²SCAN is typically 20 to 30% too narrow, by our tests."], "caution": "Some of these results are doubtful; see the notes after them.", "values": {"stable_charges": null, "transition_levels": null, "formation_energy_with_fermi_level_at_valence_band_top_eV": null, "formation_energy_with_fermi_level_in_mid_gap_eV": null}, "structure": {"cell": {"a": 3.078, "c": 15.106}, "sites": [["Si", "2a", 0, 0, 0], ["Si", "2b", "1/3", "2/3", 0.1668], ["Si", "2b", "1/3", "2/3", 0.8333], ["C", "2a", 0, 0, 0.3746], ["C", "2b", "1/3", "2/3", 0.0418], ["C", "2b", "1/3", "2/3", 0.7083]], "relaxed_in": "r²SCAN", "starting_structure": "a measured one from the Crystallography Open Database"}, "ground_state": {"method": "r²SCAN", "program": "our DFT code", "energy_above_hull_meV_per_atom": 0, "magnetic_order": "none"}, "notes_on_the_results": {"notes": ["Charges from +2 to −2 were calculated, in a supercell of 108 atoms whose images lie 9.2 Å apart. There, at one mean-value k-point, away from Γ, VASP relaxed 50 defect structures with PBEsol, and then, with r²SCAN, the best at each charge that the defect held. A relaxation stops, often at its first step in the second functional, once it is predicted to gain under 4 meV more in the first or 8 meV in the second, and that gain is counted. One that runs out of steps may have up to 50 meV left. The size correction (after Kumagai and Oba) uses a static permittivity of 9.8 to 10.2 by axis. Each of three sites of C had its own search through the charges. The numbers here are for the site C2, on which the defect costs least in PBEsol at a charge of 0.", "The band edges are HSE06's, by our DFT code, 2.9 eV apart. Aligned by the mean electrostatic potential, HSE06's valence-band top lies 0.49 eV below r²SCAN's, and its conduction-band bottom 0.03 eV above r²SCAN's, whose gap is 2.40 eV with the supercell's settings. Unless it is said below, a deep level stays put while those edges move, so its depth changes by that edge's shift.", "The defect's levels aren't settled, since the search for a trapped hole found only one that has at most a quarter of its orbital on any one atom, and whose depth this method can't give. Such a carrier can still be a small polaron that one atom shares with its neighbours. By r²SCAN or r²SCAN+rVV10, with the self-interaction taken out, most that we examined had over two thirds of their orbital on seven atoms.", "What follows is what came out all the same, and none of it is settled. As the Fermi level rises through the gap, the defect's charge goes from +2 to 0. (+2/0) isn't settled: at a charge of +1, its electron might trap itself in so polar a crystal, and no distortion that would trap it was calculated. Whatever that state's energy, the charges +2 and 0 cross 0.46 eV above the valence-band top and 2.46 eV below the conduction-band bottom. The charge of 0 may not be stable at all, since the state at a charge of +1 may lie lower.", "At a charge of 0, it has 4 Si at 2.12 Å, where C had 4 Si at 1.89 Å. At a charge of +2, it has 4 Si at 2.14 to 2.29 Å, where C had 4 Si at 1.89 Å.", "Formation energy, not settled: 4.01 eV with the Fermi level in mid-gap (3.09 eV at the valence-band top and 4.01 eV at the conduction-band bottom), under the conditions of growth that favour the defect most, with chemical potentials, counted from the elements at 0 K, of 0.00 eV for Si and −0.60 eV for C, in equilibrium with elemental Si. Under the conditions that favour it least, it costs 1.20 eV more.", "The levels on the other sites are only for information, and are from r²SCAN's energies, counted from HSE06's valence-band top. On C3 it costs 0.02 eV more in mid-gap, and has (+2/0) unsettled at 0.48 eV, though that isn't settled. On C1 it costs 0.03 eV more in mid-gap, and has (+2/0) unsettled at 0.47 eV, though that isn't settled. On C3 and C1 the levels aren't settled, since the search for a trapped hole found only one that has at most a quarter of its orbital on any one atom, and whose depth this method can't give. Such a carrier can still be a small polaron that one atom shares with its neighbours. By r²SCAN or r²SCAN+rVV10, with the self-interaction taken out, most that we examined had over two thirds of their orbital on seven atoms. So a lower state on another site may have been missed.", "These further numbers aren't settled. A state at a charge of +1 isn't counted, since a carrier might trap itself more deeply. If it is counted, then by r²SCAN's own states, at +2, +1 and 0, (+2/+1) lies 0.13 eV above the valence-band top, and (+1/0) lies 0.79 eV above the valence-band top. At a charge of +1 the search for a trapped hole found one that is bound by 0.75 eV, but only 24% of it lies on its leading atom. The distortion that traps the hole costs 0.36 eV, so that its light would peak at 1.81 eV.", "The remaining notes are on the crystal's structure and ground state.", "One structure of this formula that might lie lower, SiC (a second form in space group R3m, with 98 atoms in its primitive cell), went uncalculated, so the energy above the hull may be too low."]}, "run_times": {"this_property": ["Our DFT code, r²SCAN single point (12 atoms, 128 k-points): 3 s on 4 vCPUs (AMD EPYC).", "Our DFT code, HSE06 single point (12 atoms, 128 k-points): 12 s on 16 vCPUs (AMD EPYC).", "Our DFT code, r²SCAN single point with band energies (12 atoms, 200 k-points, bands at 4 k-points): 6 s on 4 vCPUs (AMD EPYC).", "Our DFT code, r²SCAN DFPT Γ-point phonons, permittivity and Born charges with their ground state (12 atoms, 128 k-points, 128-point k-mesh for the density and further k-points of its own for the field's response): 23 s on 16 vCPUs (AMD EPYC).", "pydefect, finite-size charge corrections, 68 runs: 2 to 14 s each on 4 vCPUs (AMD EPYC), summing to 4.5 min.", "Its runs, timed or not, include those on the perfect crystal, and any on an element, but not those behind its hull of competing phases."]}}